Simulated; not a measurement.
{"formula": "Ti2MnIr2AgGa2", "space_group": "P-4m2", "property": "magnetic ordering temperature, exchange couplings and magnons", "method": {"name": "r²SCAN linear response, with a classical Monte Carlo", "program": "The DFT code and UppASD 6.0.2"}, "notes": ["The spins are turned slightly, with all the electrons free to relax, and the energy is mapped on E = −Σ J e·e over pairs of unit vectors, so a positive J favours parallel spins.", "The Curie–Weiss temperature is much rougher than an ordering temperature, and can have the wrong sign where couplings compete.", "A coupling's neighbours are the number of such pairs that an atom of its first site has, on average.", "The values leave out spin–orbit coupling.", "The remaining notes are on the crystal's structure and ground state.", "r²SCAN can give a metal moments that are too large, or that the real one lacks, and can choose the wrong order."], "caution": "Some of these results are doubtful; see the notes after them.", "values": {"neel_temperature_K": 535, "mean_field_temperature_K": 678, "curie_weiss_temperature_K": 176, "model_keeps_the_order": true, "magnon_bandwidth_meV": 170, "fastest_magnon_speed_km_per_s": 36, "slowest_magnon_speed_km_per_s": 26, "mean_spins_with_what_they_induce_μB": {"Mn": 3.1}, "chief_couplings": [{"pair": "Mn–Mn", "distance_Å": 4.43, "neighbours": 4, "spins": "opposed", "J_meV": -11.9}, {"pair": "Mn–Mn", "distance_Å": 6.0, "neighbours": 2, "spins": "opposed", "J_meV": -8.1}, {"pair": "Mn–Mn", "distance_Å": 6.27, "neighbours": 4, "spins": "parallel", "J_meV": 21.2}, {"pair": "Mn–Mn", "distance_Å": 7.46, "neighbours": 8, "spins": "parallel", "J_meV": 4.0}, {"pair": "Mn–Mn", "distance_Å": 8.68, "neighbours": 8, "spins": "opposed", "J_meV": -1.3}, {"pair": "Mn–Mn", "distance_Å": 10.71, "neighbours": 8, "spins": "opposed", "J_meV": 1.5}, {"pair": "Mn–Mn", "distance_Å": 12.0, "neighbours": 2, "spins": "parallel", "J_meV": -3.7}]}, "structure": {"cell": {"a": 4.433, "c": 6.001}, "sites": [["Ti", "2g", 0, 0.5, 0.2439], ["Mn", "1a", 0, 0, 0], ["Ir", "1b", 0.5, 0.5, 0], ["Ir", "1d", 0, 0, 0.5], ["Ag", "1c", 0.5, 0.5, 0.5], ["Ga", "2g", 0, 0.5, 0.755]], "relaxed_in": "r²SCAN", "starting_structure": "a calculated one from the Open Quantum Materials Database"}, "ground_state": {"method": "r²SCAN", "program": "dft", "energy_above_hull_meV_per_atom": 130, "magnetic_order": "antiferromagnetic"}, "notes_on_the_results": {"notes": ["In this calculation it is a metal.", "All of one atom's couplings add up to: Mn +175 meV. In such a sum each counts as positive where it favours this order. The model fades them out between 12 and 24 Å, and each sum is of the faded ones, though the chief couplings are given whole. In the model, parallel spins lie 65 meV per spin above this order, with the structure held.", "In the model this order is stable against every small turn, so no spiral, canting or other order lies lower.", "The magnons are from linear spin-wave theory without anisotropy. The higher magnons would be broadened by the electrons' spin flips.", "The response is on a k-mesh of 432 points, with a smearing of 0.1 eV.", "A metal's distant couplings converge slowly. In our test on 142 metals of up to 16 atoms, by the force theorem, a k-mesh 1.5 times as fine, with the couplings faded out by 36 Å, changed the mean-field temperature by a median 1%. It changed those stiffnesses and magnon speeds that we would give as values by a median 3%, and one in ten by over 14%, and it reversed the order's stability against small turns in 9 of the metals."]}, "run_times": {"this_property": ["r²SCAN single point (16 atoms, 75 k-points, spin-polarised, light settings): 24 s on 4 vCPUs (Intel Xeon).", "r²SCAN single point with exchange couplings (16 atoms, 432 k-points, spin-polarised): 5.9 min on 16 vCPUs (Intel Xeon).", "UppASD, classical Heisenberg Monte Carlo temperature scan with the model's ground state and spin waves (2 spins and 486 couplings per cell, supercells of some thousands of spins): 3.5 min on 2 vCPUs (Intel Xeon).", "Together these used 1.7 vCPU-hours."]}}